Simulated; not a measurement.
{"formula": "TlSbP2S6", "space_group": "P2_1", "property": "Seebeck coefficient against doping and temperature", "of": {"carriers": "electrons"}, "method": {"name": "Boltzmann equation at a constant relaxation time, on HSE06's bands with spin–orbit coupling, as our own script fitted them to its levels and r²SCAN's", "program": "The DFT code and BoltzTraP2 26.3.1", "known_error": "In our only tests with gaps over 1 eV in r²SCAN, on three oxides and TiCoSb, whose gaps reach 2.2 eV, it fell short of all 14 measured coefficients, typically by a third. Our checks add no k-points between the lines that a note describes, so a value can occasionally be off by several times what they show, above all where many bands cross near an edge, as in a supercell."}, "notes": ["Each mass is that of one parabolic band with as many electrons and the same conductivity or Seebeck coefficient.", "The values without an axis are for grains of all orientations side by side. In so low a symmetry the axes are the conductivity's principal ones, which are found anew at each doping and temperature.", "While one sign of carrier conducts, the coefficient depends on how the relaxation time changes with energy, and not on its length. The second set of values has scattering in proportion to the density of states, which in doped crystals missed measurements by more, nearly always falling short, and sometimes had the wrong sign.", "The highest power factor is sought among the dopings of 10¹⁷ to 10²¹ per cm³ that give the coefficient the carriers' own sign, and leave the Fermi level within 0.5 eV of the gap.", "Doping only moves the Fermi level in the static crystal's bands, which is crude at 10²¹ per cm³. Phonon drag and polarons are left out, and whether the crystal can be so doped or so heated isn't calculated.", "The remaining notes are on the crystal's structure and ground state.", "The gap in r²SCAN+rVV10 is typically 20 to 30% too narrow, by our tests."], "values": {"net_doping_per_cm3": [1e+18, 1e+19, 1e+20, 1e+21], "seebeck_coefficient_microvolt_per_K": {"300 K": [-542, -349, -183, -64], "600 K": [-667, -470, -278, -112], "900 K": [-721, -523, -326, -141]}, "seebeck_coefficient_with_scattering_by_density_of_states_microvolt_per_K": {"300 K": [-426, -235, null, -15], "600 K": [-563, -366, -181, -51], "900 K": [-638, -440, -248, -89]}, "seebeck_coefficient_by_axis_microvolt_per_K": {"best conducting": {"300 K": [-526, -334, -193, -68], "600 K": [-672, -474, -281, -103], "900 K": [-714, -516, -318, null]}, "second": {"300 K": [-558, -364, -180, -61], "600 K": [-668, -471, -280, -116], "900 K": [-726, -528, -332, null]}, "third": {"300 K": [-544, -351, null, -61], "600 K": [-660, -462, -272, -118], "900 K": [-723, -525, -330, -152]}}, "conductivity_over_relaxation_time_1e18_per_ohm_m_s": {"300 K": [0.021, 0.21, 1.9, 12], "600 K": [0.015, 0.15, 1.4, 10], "900 K": [0.011, 0.11, 1.1, 8.8]}, "conductivity_over_relaxation_time_by_axis_1e18_per_ohm_m_s": {"best conducting": {"300 K": [0.023, 0.23, 2.0, 14], "600 K": [0.016, 0.16, 1.5, 12], "900 K": [0.012, 0.12, 1.2, 9.4]}, "second": {"300 K": [0.021, 0.21, 1.9, 12], "600 K": [0.015, 0.15, 1.4, 11], "900 K": [0.012, 0.12, 1.1, 9.4]}, "third": {"300 K": [0.019, 0.19, 1.7, 9.3], "600 K": [0.013, 0.13, 1.2, 8.4], "900 K": [0.0095, 0.095, 0.92, 7.5]}}, "fermi_level_above_the_conduction_band_bottom_eV": {"300 K": [-0.09, -0.03, 0.05, 0.16], "600 K": [-0.26, -0.14, -0.02, 0.14], "900 K": [-0.46, -0.28, -0.1, 0.11]}, "conductivity_mass_in_electron_masses": {"300 K": [1.3, 1.4, 1.5, 2.4], "600 K": [1.9, 1.9, 2.0, 2.7], "900 K": [2.5, 2.5, 2.6, 3.2]}, "seebeck_mass_in_electron_masses": {"300 K": [1.5, 1.5, 1.8, 2.2], "600 K": [1.9, 1.9, 2.0, 2.1], "900 K": [1.9, 1.9, 1.9, 1.9]}, "highest_power_factor_over_relaxation_time_1e10_W_per_m_K2_s": {"300 K": 7.0, "600 K": 15, "900 K": 19}, "doping_at_that_power_factor_per_cm3": {"300 K": 2e+20, "600 K": 4e+20, "900 K": 6e+20}, "seebeck_coefficient_at_that_power_factor_microvolt_per_K": {"300 K": -131, "600 K": -165, "900 K": -179}, "gap_of_these_bands_eV": 2.51}, "structure": {"cell": {"a": 6.592, "b": 7.667, "c": 9.597, "beta": 91.13}, "sites": [["Tl", "2a", 0.1898, 0, 0.006], ["Sb", "2a", 0.3159, 0.7119, 0.4834], ["P", "2a", 0.1939, 0.2917, 0.3259], ["P", "2a", 0.3002, 0.5106, 0.1916], ["S", "2a", 0.0707, 0.7062, 0.7529], ["S", "2a", 0.0897, 0.6964, 0.2291], ["S", "2a", 0.1683, 0.4069, 0.5206], ["S", "2a", 0.3309, 0.4247, 0.0003], ["S", "2a", 0.4123, 0.1014, 0.3245], ["S", "2a", 0.441, 0.0863, 0.6991]], "relaxed_in": "r²SCAN+rVV10", "starting_structure": "a calculated one from the Materials Project"}, "ground_state": {"method": "r²SCAN+rVV10", "program": "dft", "energy_above_hull_meV_per_atom": 0, "magnetic_order": "none"}, "notes_on_the_results": {"notes": ["The bands are r²SCAN's, corrected by a fit to HSE06's own levels at 35 k-points. Near the edges the fit misses a point that is left out of it by about 6 meV, on average.", "The bands have a gap of 2.51 eV, against a gap of 2.09 eV in r²SCAN with spin–orbit coupling.", "Within 0.3 eV of their bottom, the conduction bands have minima at a point near k = (0.37, 0, −0.48) (2 valleys, in one spin–orbit branch), at a point near k = (0.03, 0, −0.1) (2 valleys, in one spin–orbit branch, 0.11 eV higher), at the zone-boundary point k = (0.5, 0, −0.5) (one valley, 0.13 eV higher), at Γ (one valley, in one spin–orbit branch, 0.13 eV higher) and further off at other points. Here k is in the reciprocal axes of the conventional cell. Valleys with a barrier of under 15 meV between them count as one. Where the coupling parts the spins, a valley that is named for a point may lie beside it. Where two bands cross, the interpolation can make the crossing look like a valley.", "The sums count the calculated bands' states within 1.2 eV of the band edges, with BoltzTraP2's limit on the Fermi function's argument (fd._FD_XMAX) set to 60. For the second set, our script finds the mean squared velocity at each energy in bins of 0.005 meV, on up to eight randomly shifted k-meshes.", "BoltzTraP2 interpolated the bands from 1,214 k-points that symmetry leaves distinct, and misses further points near the edges by about 1 meV. The crystal's lattice planes lie up to 9.6 Å apart, so each k-point near a band edge was put on a line of 16 across the zone, at right angles to those planes. As a check, the sums were repeated with lines of half as many, and with a Fourier series that is smoother from one line to the next, each time with other random shifts. That changes the given tables of Seebeck coefficients and conductivities by 5% or less, with a coefficient's size taken as at least 86 μV/K and at most 500. Any that it changes by over 5%, or doesn't give, is null, as is an axis's coefficient wherever its conductivity is. So is any mass or power factor that rests on one, or itself changes by over 10%, or whose best doping isn't settled."]}, "run_times": {"this_property": ["r²SCAN single point (20 atoms, 24 k-points): 18 s on 4 vCPUs (AMD EPYC).", "r²SCAN single point (20 atoms, 80 k-points): 13 s on 16 vCPUs (AMD EPYC).", "r²SCAN single point with band energies, 3 runs (20 atoms, 24 k-points): from 12 s (bands at 20 k-points) to 23 s (bands at 74 k-points) on 16 vCPUs (AMD EPYC), summing to 51 s.", "r²SCAN+SOC single point with band energies, 7 runs (20 atoms, 24 k-points): from 31 s (bands at 5 k-points) to 94 s (bands at 74 k-points) on 16 vCPUs, summing to 6.2 min.", "Gaussian-process model of a hybrid's correction to the bands, 3 runs: 2 to 3 s each on 4 vCPUs (AMD EPYC), summing to 7 s.", "HSE06+SOC single point with band energies, 2 runs (20 atoms, 8 k-points, light settings): 3.5 min (bands at 12 k-points) and 5.3 min (bands at 18 k-points) on 32 vCPUs (Intel Xeon).", "r²SCAN+SOC single point with band energies, 11 runs (20 atoms, 24 k-points): from 2.5 min (bands at 92 k-points) to 4.8 min (bands at 91 k-points) on 16 vCPUs (Intel Xeon), summing to 37 min.", "BoltzTraP2, band interpolation and Boltzmann transport, 3 runs (20 atoms, 32 bands): from 25 s (1,214 irreducible k-points) to 28 s (614 irreducible k-points) on 4 vCPUs (AMD EPYC), summing to 78 s.", "BoltzTraP2, band interpolation and search for valleys (20 atoms, 32 bands, 213 irreducible k-points): 4 s on 4 vCPUs (AMD EPYC).", "Together these used 16 vCPU-hours."]}}